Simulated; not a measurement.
{"formula": "Pd9SnGe2", "space_group": "P4/mmm", "property": "band gap", "method": {"name": "HSE06, without phonons or spin–orbit coupling", "program": "dft", "known_error": "In our tests HSE06 closed several narrow gaps, of up to 0.3 eV, and an optical one of 0.75 eV. A zero can also be false where the real crystal has a lower symmetry."}, "structure": {"cell": {"a": 3.937, "c": 11.763}, "sites": [["Pd", "1a", 0, 0, 0], ["Pd", "2e", 0, 0.5, 0.5], ["Pd", "2g", 0, 0, 0.337], ["Pd", "4i", 0, 0.5, 0.1738], ["Sn", "1c", 0.5, 0.5, 0], ["Ge", "2h", 0.5, 0.5, 0.3361]], "relaxed_in": "r²SCAN", "starting_structure": "a calculated one from the Alexandria database"}, "values": {"band_gap_eV": 0.0, "band_gap_with_spin_orbit_eV": null}, "ground_state": {"method": "r²SCAN", "program": "dft", "energy_above_hull_meV_per_atom": 63, "band_gap_eV": 0.0, "band_gap_with_spin_orbit_eV": 0.0, "magnetic_order": "none"}, "notes_on_the_results": {"notes": ["HSE06 with spin–orbit coupling wasn't run, since so plain a metal would have no gap with it either."]}, "run_times": {"this_property": ["HSE06 single point with band energies (12 atoms, 147 k-points, bands at 10 k-points): 92 s on 16 vCPUs (Intel Xeon)."]}}